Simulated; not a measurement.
{"material": "amorphous Zn₀.₉Hf₀.₁O₀.₆₇N₀.₂₉ on Si", "family": "amorphous insulators on silicon, germanium and other cubic channels", "design": {"channel": "Si", "host": "Zn", "guest": "Hf", "share": 0.1, "nitrogen": 0.3}, "what": "one periodic stack of amorphous Zn₀.₉Hf₀.₁O₀.₆₇N₀.₂₉ and Si(001), with two interfaces", "formula": "Hf8Zn73N28O63Si88", "method": "A stack is periodic, with two abrupt interfaces on Si(001), and has no native oxide, interlayer, hydrogen or fixed charge. The insulator has just enough extra anions to take the electrons of the faces' cut bonds. The insulator was melted and quenched between the faces by the learned potential PET-MAD, with every mass set to 25 u, under restraints that keep the channel whole, its back bonds free of anions, the anions apart and the film unpolarised. Then r²SCAN relaxed it for up to about eight steps at one k-point, with the channel's inner planes held, and lined up the two sides by the potentials at their atoms. The insulator's edges are medians over 6 cells of the glass alone, which PET-MAD quenched and r²SCAN relaxed. They are from PBE0 with 1/ε∞ of exact exchange, in one snapshot of PET-MAD's zero-point and 300 K vibrations. The channel's edges are HSE06's at r²SCAN's lattice, with the valence edge raised as spin–orbit coupling raises r²SCAN's. The code is our DFT code, but for the channel's lattice and spin–orbit shift and the glass's ε∞, which are VASP's.", "check_against_measurements": {"summary": "This method failed its check, against internal photoemission from one group on 12 channels and photoemission from seven groups on silicon. Between channels, a change in the insulator's conduction edge over the channel's valence edge was 0.68 eV off (root mean square), where 0.5 was allowed and predicting no change gives 0.70. A change of insulator was 0.69 eV off for electrons, against 0.64, and 0.87 for holes, against 0.92. Without silica, both were about twice as far off as predicting no change. Against internal photoemission, the conduction edges of insulators other than silica lay 0.5 eV too low on silicon, on average, and 0.5 eV too high on germanium. Barriers for holes were 0.7 eV too high on average, and Al₂O₃'s and HfO₂'s on silicon 0.9 to 2.3 eV too high. Nine of the alloy channels weren't compared, SiGe among them. The channel's gap, which the barrier for electrons subtracts, is unchecked, as are the density, the permittivity and the bonds.", "properties": {}}, "caveats": ["The potential feels no long-range field, and it sets where the ions near the interface end up, and so the interface's dipole. Melting eight pairs again in r²SCAN moved their mean barriers by up to 0.7 eV, and the standard errors leave that out.", "A stack has a gap if r²SCAN gives it over 0.3 eV at its one k-point. The others are averaged in, and the mean is unsound if they are the majority.", "By our own rule, a cell is partly crystallised if its cations' strongest Bragg peak is over half a perfect crystal's. Glassy ones have 0.15 to 0.4 of it, and some lie between.", "The hybrid's gaps of these glasses can miss those of real films by about 2 eV either way. Silica's is 9.9 eV against a measured 8.9 (Afanas'ev and Stesmans, 2000)."], "this_stack": {"electron_barrier_ev": null, "hole_barrier_ev": null, "r2scan_gap_at_one_k_point_ev": 0.053}, "mean_of_all_stacks": {"electron_barrier_ev": null, "hole_barrier_ev": null, "percent_with_a_gap": 0.0}, "partly_crystallised": false, "strongest_bragg_peak_of_the_cations": 0.146, "mean_atom_of_the_channel_faces": {"bonds_to_insulator_anions": 2.0, "bonds_to_insulator_cations": 0.188, "bonds_along_the_face": 0.0, "share_with_under_four_bonds": 0.0}, "largest_force_left_ev_angstrom": 0.138, "quench_ps": 15.6, "structure_from_learned_potential": {"lattice_angstrom": [[10.88, 0.0, 0.0], [0.0, 10.88, 0.0], [0.0, 0.0, 35.322]], "sites_fractional": [["Si", 0.0361, 0.0303, 0.394], ["Si", 0.2384, 0.2496, 0.3898], ["Si", 0.0386, 0.5341, 0.3877], ["Si", 0.232, 0.75, 0.3916], ["Si", 0.5222, 0.0402, 0.3854], ["Si", 0.7418, 0.2378, 0.3815], ["Si", 0.5257, 0.5242, 0.3843], ["Si", 0.7323, 0.734, 0.3821], ["Si", 0.1317, 0.3834, 0.3485], ["Si", 0.3746, 0.139, 0.3475], ["Si", 0.128, 0.8855, 0.3498], ["Si", 0.3749, 0.6376, 0.3507], ["Si", 0.6289, 0.3797, 0.3448], ["Si", 0.8905, 0.1246, 0.3492], ["Si", 0.6214, 0.8835, 0.3482], ["Si", 0.8858, 0.63, 0.3471], ["Si", 0.0056, 0.2552, 0.3095], ["Si", 0.2541, 0.0043, 0.3097], ["Si", 0.0062, 0.7589, 0.3091], ["Si", 0.2558, 0.5068, 0.3098], ["Si", 0.5015, 0.2544, 0.3076], ["Si", 0.756, 0.0035, 0.31], ["Si", 0.5004, 0.7539, 0.3093], ["Si", 0.7576, 0.5047, 0.3081], ["Si", 0.125, 0.125, 0.2695], ["Si", 0.375, 0.375, 0.2695], ["Si", 0.125, 0.625, 0.2695], ["Si", 0.375, 0.875, 0.2695], ["Si", 0.625, 0.125, 0.2695], ["Si", 0.875, 0.375, 0.2695], ["Si", 0.625, 0.625, 0.2695], ["Si", 0.875, 0.875, 0.2695], ["Si", 0.0, 0.0, 0.231], ["Si", 0.25, 0.25, 0.231], ["Si", 0.0, 0.5, 0.231], ["Si", 0.25, 0.75, 0.231], ["Si", 0.5, 0.0, 0.231], ["Si", 0.75, 0.25, 0.231], ["Si", 0.5, 0.5, 0.231], ["Si", 0.75, 0.75, 0.231], ["Si", 0.125, 0.375, 0.1925], ["Si", 0.375, 0.125, 0.1925], ["Si", 0.125, 0.875, 0.1925], ["Si", 0.375, 0.625, 0.1925], ["Si", 0.625, 0.375, 0.1925], ["Si", 0.875, 0.125, 0.1925], ["Si", 0.625, 0.875, 0.1925], ["Si", 0.875, 0.625, 0.1925], ["Si", 0.0, 0.25, 0.154], ["Si", 0.25, 0.0, 0.154], ["Si", 0.0, 0.75, 0.154], ["Si", 0.25, 0.5, 0.154], ["Si", 0.5, 0.25, 0.154], ["Si", 0.75, 0.0, 0.154], ["Si", 0.5, 0.75, 0.154], ["Si", 0.75, 0.5, 0.154], ["Si", 0.125, 0.125, 0.1155], ["Si", 0.375, 0.375, 0.1155], ["Si", 0.125, 0.625, 0.1155], ["Si", 0.375, 0.875, 0.1155], ["Si", 0.625, 0.125, 0.1155], ["Si", 0.875, 0.375, 0.1155], ["Si", 0.625, 0.625, 0.1155], ["Si", 0.875, 0.875, 0.1155], ["Si", 0.0028, 0.9972, 0.0779], ["Si", 0.2493, 0.2455, 0.0753], ["Si", 0.9985, 0.5025, 0.0758], ["Si", 0.2535, 0.7424, 0.0782], ["Si", 0.5049, 0.9989, 0.0762], ["Si", 0.7498, 0.2487, 0.0756], ["Si", 0.5063, 0.4939, 0.0776], ["Si", 0.7505, 0.7461, 0.0746], ["Si", 0.1204, 0.3745, 0.0375], ["Si", 0.3739, 0.1126, 0.0365], ["Si", 0.1193, 0.8595, 0.0422], ["Si", 0.3817, 0.6174, 0.0407], ["Si", 0.6251, 0.3735, 0.0357], ["Si", 0.8781, 0.1182, 0.0392], ["Si", 0.6313, 0.8787, 0.036], ["Si", 0.8693, 0.6148, 0.0339], ["Si", 0.9736, 0.2644, 0.0005], ["Si", 0.2624, 0.9541, 0.003], ["Si", 0.9818, 0.7606, 0.9988], ["Si", 0.2772, 0.4724, 0.0019], ["Si", 0.4813, 0.2593, 0.9987], ["Si", 0.7872, 0.9774, 0.9963], ["Si", 0.4874, 0.7601, 0.0023], ["Si", 0.7647, 0.4712, 0.9911], ["Hf", 0.0567, 0.5832, 0.6076], ["O", 0.6663, 0.479, 0.8523], ["N", 0.1358, 0.143, 0.4049], ["Zn", 0.8214, 0.9285, 0.817], ["N", 0.4386, 0.9929, 0.893], ["Zn", 0.3583, 0.9229, 0.9358], ["Zn", 0.7603, 0.4646, 0.8995], ["Hf", 0.2162, 0.5457, 0.6933], ["Zn", 0.4032, 0.1337, 0.7534], ["O", 0.2652, 0.8219, 0.4321], ["Zn", 0.0021, 0.913, 0.7511], ["O", 0.1868, 0.8276, 0.5106], ["Zn", 0.7579, 0.4284, 0.8105], ["N", 0.7275, 0.8179, 0.7738], ["Zn", 0.5782, 0.0647, 0.5925], ["Zn", 0.0497, 0.9105, 0.9462], ["Hf", 0.9909, 0.8516, 0.6527], ["Zn", 0.1904, 0.024, 0.7022], ["O", 0.5595, 0.6993, 0.9675], ["N", 0.9634, 0.9573, 0.5437], ["N", 0.848, 0.3392, 0.9811], ["O", 0.3923, 0.8911, 0.6364], ["Zn", 0.3459, 0.7268, 0.4993], ["O", 0.1075, 0.6926, 0.6647], ["Zn", 0.3505, 0.2496, 0.6865], ["Zn", 0.5209, 0.1742, 0.8148], ["Hf", 0.8853, 0.1067, 0.514], ["N", 0.7493, 0.0053, 0.8605], ["O", 0.2021, 0.6904, 0.5844], ["Zn", 0.5952, 0.9807, 0.8775], ["O", 0.7817, 0.7684, 0.425], ["Zn", 0.0439, 0.3615, 0.5258], ["Zn", 0.3485, 0.6608, 0.7924], ["Zn", 0.7014, 0.7478, 0.7152], ["Zn", 0.5645, 0.5268, 0.5841], ["O", 0.7798, 0.3025, 0.4223], ["N", 0.0622, 0.7216, 0.9579], ["N", 0.7748, 0.2997, 0.7004], ["Hf", 0.9279, 0.1439, 0.7002], ["O", 0.6663, 0.4456, 0.5463], ["Zn", 0.9163, 0.3978, 0.6715], ["N", 0.7469, 0.0128, 0.4859], ["O", 0.7268, 0.5213, 0.9499], ["Zn", 0.7177, 0.2308, 0.9531], ["N", 0.6183, 0.6586, 0.616], ["O", 0.4983, 0.4755, 0.4276], ["O", 0.3961, 0.4557, 0.5797], ["O", 0.7956, 0.2471, 0.8047], ["N", 0.4865, 0.1789, 0.5621], ["Zn", 0.6705, 0.7655, 0.5776], ["O", 0.4361, 0.7884, 0.818], ["Zn", 0.0454, 0.0596, 0.8558], ["N", 0.2041, 0.9947, 0.9598], ["Zn", 0.7229, 0.5734, 0.5145], ["Zn", 0.6491, 0.2664, 0.663], ["Zn", 0.964, 0.1703, 0.7965], ["Zn", 0.2669, 0.7582, 0.6345], ["Zn", 0.0197, 0.4184, 0.8495], ["N", 0.9944, 0.9728, 0.4373], ["O", 0.0922, 0.4364, 0.8], ["Zn", 0.8411, 0.6756, 0.7766], ["Zn", 0.7519, 0.1881, 0.8555], ["N", 0.277, 0.5658, 0.4938], ["Zn", 0.8646, 0.6252, 0.4473], ["N", 0.288, 0.3059, 0.433], ["Zn", 0.7656, 0.6161, 0.6451], ["N", 0.6446, 0.1282, 0.3966], ["O", 0.2891, 0.2464, 0.9119], ["Zn", 0.0055, 0.6029, 0.9251], ["O", 0.2584, 0.6044, 0.7476], ["Zn", 0.35, 0.4147, 0.7638], ["O", 0.2471, 0.5253, 0.9593], ["Zn", 0.1114, 0.6023, 0.7822], ["Zn", 0.8989, 0.808, 0.5171], ["O", 0.0652, 0.2297, 0.8407], ["Hf", 0.4487, 0.3033, 0.6046], ["O", 0.8856, 0.4899, 0.6229], ["Zn", 0.1861, 0.1537, 0.9417], ["O", 0.4775, 0.3492, 0.6638], ["Zn", 0.3103, 0.4153, 0.9199], ["Zn", 0.7136, 0.9844, 0.6681], ["O", 0.8539, 0.7365, 0.6806], ["O", 0.8618, 0.9806, 0.6386], ["O", 0.6759, 0.9394, 0.572], ["O", 0.994, 0.2254, 0.7453], ["O", 0.0402, 0.2293, 0.9596], ["O", 0.1388, 0.9151, 0.6245], ["Zn", 0.2408, 0.7126, 0.9538], ["Zn", 0.7367, 0.4592, 0.724], ["O", 0.6334, 0.3415, 0.6119], ["O", 0.7798, 0.0466, 0.7178], ["Zn", 0.1506, 0.1863, 0.4593], ["O", 0.0288, 0.491, 0.7076], ["Zn", 0.0831, 0.828, 0.8127], ["Zn", 0.476, 0.6425, 0.926], ["N", 0.0052, 0.737, 0.7645], ["O", 0.2967, 0.0954, 0.4845], ["N", 0.0039, 0.245, 0.4907], ["Zn", 0.4452, 0.1677, 0.9081], ["O", 0.2523, 0.0011, 0.5652], ["O", 0.7757, 0.491, 0.4715], ["Zn", 0.6272, 0.9001, 0.5086], ["N", 0.951, 0.4784, 0.8942], ["Zn", 0.9428, 0.3343, 0.9269], ["Zn", 0.1318, 0.613, 0.4635], ["Zn", 0.6562, 0.1136, 0.4506], ["Zn", 0.3365, 0.4583, 0.4544], ["O", 0.4771, 0.4814, 0.9061], ["O", 0.6359, 0.6236, 0.3916], ["N", 0.359, 0.837, 0.986], ["Zn", 0.9113, 0.3497, 0.4549], ["O", 0.3507, 0.2541, 0.7924], ["N", 0.8993, 0.8821, 0.9821], ["N", 0.3435, 0.0851, 0.7061], ["O", 0.9667, 0.7489, 0.6021], ["Zn", 0.6648, 0.9752, 0.7543], ["O", 0.5726, 0.2548, 0.4774], ["Zn", 0.7857, 0.3682, 0.584], ["N", 0.5737, 0.1168, 0.7681], ["Zn", 0.6425, 0.3957, 0.4488], ["Hf", 0.1313, 0.8683, 0.5622], ["O", 0.3713, 0.3596, 0.9905], ["N", 0.3297, 0.7258, 0.9043], ["Zn", 0.361, 0.9396, 0.4619], ["O", 0.5869, 0.0973, 0.6473], ["Zn", 0.1006, 0.8616, 0.4628], ["O", 0.1624, 0.4689, 0.6403], ["Zn", 0.3837, 0.8446, 0.8666], ["Zn", 0.614, 0.2666, 0.5311], ["Zn", 0.2519, 0.617, 0.8696], ["O", 0.4451, 0.5077, 0.8001], ["N", 0.0316, 0.9745, 0.701], ["O", 0.3648, 0.6326, 0.6676], ["Zn", 0.9787, 0.4051, 0.7563], ["O", 0.5939, 0.8647, 0.6888], ["O", 0.0014, 0.2416, 0.6574], ["Zn", 0.5852, 0.7915, 0.7991], ["Zn", 0.7118, 0.2199, 0.7503], ["Zn", 0.2658, 0.5352, 0.5482], ["Zn", 0.3614, 0.0942, 0.5338], ["O", 0.1913, 0.7008, 0.8248], ["Zn", 0.9778, 0.6625, 0.7144], ["Zn", 0.4638, 0.9942, 0.678], ["O", 0.5378, 0.2184, 0.9573], ["N", 0.1402, 0.6347, 0.4076], ["Zn", 0.5039, 0.5221, 0.6717], ["O", 0.7993, 0.2157, 0.5505], ["O", 0.2868, 0.388, 0.7136], ["O", 0.7829, 0.2699, 0.9023], ["O", 0.982, 0.709, 0.4806], ["Zn", 0.1488, 0.2951, 0.6367], ["O", 0.0839, 0.473, 0.5615], ["O", 0.0027, 0.0041, 0.9027], ["O", 0.4716, 0.027, 0.4298], ["O", 0.2967, 0.2075, 0.6276], ["Zn", 0.8316, 0.9237, 0.4449], ["Hf", 0.4853, 0.433, 0.8528], ["Zn", 0.2836, 0.0279, 0.618], ["O", 0.9772, 0.4882, 0.4283], ["Zn", 0.8477, 0.966, 0.5852], ["Zn", 0.831, 0.01, 0.9102], ["O", 0.6527, 0.5824, 0.6952], ["O", 0.7331, 0.7423, 0.5261], ["O", 0.7467, 0.0507, 0.9568], ["O", 0.5236, 0.2536, 0.8605], ["Zn", 0.5164, 0.7638, 0.6469], ["N", 0.8264, 0.5034, 0.7682], ["Zn", 0.2194, 0.3102, 0.8259], ["N", 0.993, 0.9804, 0.806], ["O", 0.2847, 0.4445, 0.8599], ["O", 0.4606, 0.8554, 0.5018], ["Zn", 0.4143, 0.2011, 0.4543]]}, "structure_after_r2scan": {"lattice_angstrom": [[10.88, 0.0, 0.0], [0.0, 10.88, 0.0], [0.0, 0.0, 35.322]], "sites_fractional": [["Si", 0.0275, 0.0307, 0.3976], ["Si", 0.2313, 0.2487, 0.3888], ["Si", 0.0311, 0.5294, 0.3869], ["Si", 0.2242, 0.7438, 0.3927], ["Si", 0.5157, 0.0348, 0.3843], ["Si", 0.7351, 0.235, 0.3827], ["Si", 0.5221, 0.5235, 0.3846], ["Si", 0.7311, 0.7296, 0.3807], ["Si", 0.1268, 0.3822, 0.3473], ["Si", 0.369, 0.1367, 0.347], ["Si", 0.1207, 0.8838, 0.3516], ["Si", 0.3708, 0.6361, 0.3509], ["Si", 0.6257, 0.3788, 0.3453], ["Si", 0.8856, 0.1232, 0.3501], ["Si", 0.6202, 0.881, 0.3476], ["Si", 0.8834, 0.6273, 0.3456], ["Si", 0.0023, 0.2517, 0.3096], ["Si", 0.2489, 0.001, 0.3102], ["Si", 0.0049, 0.7578, 0.3091], ["Si", 0.254, 0.5055, 0.3097], ["Si", 0.4996, 0.2523, 0.308], ["Si", 0.7546, 0.0024, 0.31], ["Si", 0.4984, 0.7515, 0.3093], ["Si", 0.7547, 0.5018, 0.308], ["Si", 0.125, 0.125, 0.2695], ["Si", 0.375, 0.375, 0.2695], ["Si", 0.125, 0.625, 0.2695], ["Si", 0.375, 0.875, 0.2695], ["Si", 0.625, 0.125, 0.2695], ["Si", 0.875, 0.375, 0.2695], ["Si", 0.625, 0.625, 0.2695], ["Si", 0.875, 0.875, 0.2695], ["Si", 0.0, 0.0, 0.231], ["Si", 0.25, 0.25, 0.231], ["Si", 0.0, 0.5, 0.231], ["Si", 0.25, 0.75, 0.231], ["Si", 0.5, 0.0, 0.231], ["Si", 0.75, 0.25, 0.231], ["Si", 0.5, 0.5, 0.231], ["Si", 0.75, 0.75, 0.231], ["Si", 0.125, 0.375, 0.1925], ["Si", 0.375, 0.125, 0.1925], ["Si", 0.125, 0.875, 0.1925], ["Si", 0.375, 0.625, 0.1925], ["Si", 0.625, 0.375, 0.1925], ["Si", 0.875, 0.125, 0.1925], ["Si", 0.625, 0.875, 0.1925], ["Si", 0.875, 0.625, 0.1925], ["Si", 0.0, 0.25, 0.154], ["Si", 0.25, 0.0, 0.154], ["Si", 0.0, 0.75, 0.154], ["Si", 0.25, 0.5, 0.154], ["Si", 0.5, 0.25, 0.154], ["Si", 0.75, 0.0, 0.154], ["Si", 0.5, 0.75, 0.154], ["Si", 0.75, 0.5, 0.154], ["Si", 0.125, 0.125, 0.1155], ["Si", 0.375, 0.375, 0.1155], ["Si", 0.125, 0.625, 0.1155], ["Si", 0.375, 0.875, 0.1155], ["Si", 0.625, 0.125, 0.1155], ["Si", 0.875, 0.375, 0.1155], ["Si", 0.625, 0.625, 0.1155], ["Si", 0.875, 0.875, 0.1155], ["Si", 0.0012, 0.9986, 0.0777], ["Si", 0.2485, 0.2465, 0.0754], ["Si", 0.9969, 0.5038, 0.0758], ["Si", 0.2514, 0.744, 0.0775], ["Si", 0.5037, 0.9999, 0.0763], ["Si", 0.7495, 0.2495, 0.0752], ["Si", 0.5045, 0.4951, 0.0774], ["Si", 0.749, 0.7474, 0.0747], ["Si", 0.1186, 0.3752, 0.0375], ["Si", 0.3722, 0.1138, 0.0363], ["Si", 0.1161, 0.8619, 0.0409], ["Si", 0.3814, 0.6191, 0.0397], ["Si", 0.6233, 0.3752, 0.035], ["Si", 0.8785, 0.1204, 0.0379], ["Si", 0.629, 0.8798, 0.0358], ["Si", 0.8669, 0.6167, 0.0335], ["Si", 0.9735, 0.2675, 0.9991], ["Si", 0.2597, 0.9585, 0.0026], ["Si", 0.9759, 0.7637, 0.9979], ["Si", 0.2743, 0.473, 0.0023], ["Si", 0.4774, 0.2618, 0.9987], ["Si", 0.7821, 0.9801, 0.9964], ["Si", 0.4855, 0.7633, 0.0013], ["Si", 0.7619, 0.4742, 0.9911], ["Hf", 0.0519, 0.582, 0.6115], ["O", 0.6555, 0.4921, 0.8525], ["N", 0.1297, 0.1425, 0.4043], ["Zn", 0.8047, 0.9319, 0.8167], ["N", 0.4257, 0.0033, 0.8909], ["Zn", 0.3522, 0.9219, 0.9342], ["Zn", 0.7578, 0.472, 0.8991], ["Hf", 0.2092, 0.5515, 0.697], ["Zn", 0.3831, 0.1324, 0.7587], ["O", 0.254, 0.8155, 0.4331], ["Zn", 0.9834, 0.921, 0.7503], ["O", 0.1807, 0.8171, 0.5119], ["Zn", 0.759, 0.4251, 0.8144], ["N", 0.7084, 0.8248, 0.7731], ["Zn", 0.5536, 0.053, 0.5918], ["Zn", 0.0509, 0.9122, 0.9464], ["Hf", 0.9728, 0.8581, 0.6505], ["Zn", 0.1769, 0.0309, 0.7032], ["O", 0.5563, 0.7117, 0.9646], ["N", 0.9559, 0.9383, 0.5399], ["N", 0.8477, 0.3435, 0.9803], ["O", 0.3798, 0.8952, 0.6368], ["Zn", 0.3408, 0.7222, 0.5024], ["O", 0.0963, 0.6964, 0.6649], ["Zn", 0.3399, 0.2622, 0.6937], ["Zn", 0.5116, 0.1775, 0.8177], ["Hf", 0.8998, 0.0805, 0.5053], ["N", 0.7424, 0.0007, 0.8632], ["O", 0.2021, 0.6875, 0.5857], ["Zn", 0.5851, 0.9831, 0.8786], ["O", 0.7877, 0.7615, 0.4227], ["Zn", 0.0386, 0.3558, 0.5292], ["Zn", 0.3276, 0.6687, 0.7918], ["Zn", 0.6883, 0.7584, 0.7157], ["Zn", 0.5662, 0.5107, 0.5879], ["O", 0.7718, 0.2898, 0.4249], ["N", 0.0582, 0.7233, 0.9575], ["N", 0.7608, 0.3052, 0.7029], ["Hf", 0.9136, 0.1524, 0.7022], ["O", 0.6379, 0.4236, 0.5429], ["Zn", 0.9034, 0.4055, 0.6748], ["N", 0.7374, 0.0063, 0.4843], ["O", 0.7235, 0.5251, 0.9498], ["Zn", 0.7187, 0.2316, 0.9537], ["N", 0.607, 0.6548, 0.6165], ["O", 0.4944, 0.4757, 0.4277], ["O", 0.3884, 0.4471, 0.5813], ["O", 0.7881, 0.2471, 0.8077], ["N", 0.4602, 0.1741, 0.5632], ["Zn", 0.6612, 0.7641, 0.5789], ["O", 0.4082, 0.809, 0.8135], ["Zn", 0.0242, 0.0619, 0.8589], ["N", 0.2016, 0.0006, 0.959], ["Zn", 0.7071, 0.5591, 0.5162], ["Zn", 0.6377, 0.2679, 0.6647], ["Zn", 0.9612, 0.1776, 0.7987], ["Zn", 0.254, 0.7619, 0.6368], ["Zn", 0.054, 0.4313, 0.8503], ["N", 0.985, 0.9852, 0.4435], ["O", 0.1024, 0.4456, 0.7957], ["Zn", 0.8223, 0.6807, 0.7776], ["Zn", 0.7528, 0.1821, 0.859], ["N", 0.2745, 0.5596, 0.4958], ["Zn", 0.8608, 0.6162, 0.4472], ["N", 0.282, 0.3069, 0.4315], ["Zn", 0.7531, 0.623, 0.6474], ["N", 0.6341, 0.1266, 0.3956], ["O", 0.281, 0.2469, 0.9055], ["Zn", 0.9985, 0.6084, 0.9239], ["O", 0.2366, 0.6397, 0.7458], ["Zn", 0.2777, 0.4005, 0.779], ["O", 0.2397, 0.5284, 0.9601], ["Zn", 0.0925, 0.6178, 0.7817], ["Zn", 0.89, 0.7842, 0.5199], ["O", 0.061, 0.2268, 0.8445], ["Hf", 0.4299, 0.2969, 0.608], ["O", 0.8902, 0.5181, 0.6327], ["Zn", 0.1854, 0.1593, 0.9411], ["O", 0.4654, 0.3523, 0.6656], ["Zn", 0.2919, 0.4205, 0.92], ["Zn", 0.7003, 0.9879, 0.6648], ["O", 0.8426, 0.7495, 0.6809], ["O", 0.8429, 0.9761, 0.6323], ["O", 0.657, 0.9359, 0.5684], ["O", 0.983, 0.2314, 0.747], ["O", 0.0395, 0.2371, 0.9573], ["O", 0.1273, 0.9169, 0.6248], ["Zn", 0.2364, 0.7165, 0.9565], ["Zn", 0.7248, 0.4652, 0.7275], ["O", 0.6236, 0.3361, 0.6118], ["O", 0.7654, 0.0481, 0.7143], ["Zn", 0.1465, 0.1945, 0.4592], ["O", 0.0213, 0.4991, 0.7097], ["Zn", 0.063, 0.8396, 0.8144], ["Zn", 0.4637, 0.6551, 0.9252], ["N", 0.9827, 0.747, 0.7642], ["O", 0.2872, 0.0895, 0.4824], ["N", 0.0027, 0.2463, 0.4911], ["Zn", 0.4473, 0.1738, 0.9098], ["O", 0.2328, 0.9994, 0.5653], ["O", 0.7702, 0.4848, 0.4727], ["Zn", 0.6196, 0.9004, 0.5106], ["N", 0.9473, 0.4864, 0.8908], ["Zn", 0.938, 0.3457, 0.9256], ["Zn", 0.1327, 0.6143, 0.4652], ["Zn", 0.6505, 0.1118, 0.4503], ["Zn", 0.3317, 0.4551, 0.4554], ["O", 0.4551, 0.4933, 0.905], ["O", 0.6318, 0.6235, 0.3915], ["N", 0.355, 0.8402, 0.9857], ["Zn", 0.9057, 0.3471, 0.4565], ["O", 0.3284, 0.2375, 0.8021], ["N", 0.8898, 0.8821, 0.9795], ["N", 0.3317, 0.0915, 0.7088], ["O", 0.9702, 0.7519, 0.5993], ["Zn", 0.6529, 0.9864, 0.7528], ["O", 0.5531, 0.2512, 0.4738], ["Zn", 0.7346, 0.2953, 0.5724], ["N", 0.5606, 0.1256, 0.7697], ["Zn", 0.6371, 0.3925, 0.4489], ["Hf", 0.1192, 0.8575, 0.5638], ["O", 0.3646, 0.3583, 0.988], ["N", 0.3188, 0.7387, 0.9039], ["Zn", 0.3543, 0.9315, 0.4619], ["O", 0.5682, 0.1023, 0.6457], ["Zn", 0.0917, 0.8613, 0.466], ["O", 0.163, 0.469, 0.6432], ["Zn", 0.3675, 0.8544, 0.8644], ["Zn", 0.5374, 0.2773, 0.526], ["Zn", 0.2327, 0.6294, 0.8711], ["O", 0.4045, 0.511, 0.8049], ["N", 0.0165, 0.9821, 0.6996], ["O", 0.3575, 0.6381, 0.6695], ["Zn", 0.9717, 0.4124, 0.7579], ["O", 0.5813, 0.8693, 0.6868], ["O", 0.9824, 0.2473, 0.6584], ["Zn", 0.5609, 0.8052, 0.7967], ["Zn", 0.697, 0.2318, 0.7534], ["Zn", 0.2572, 0.5352, 0.5513], ["Zn", 0.3405, 0.0844, 0.5329], ["O", 0.1682, 0.7098, 0.8261], ["Zn", 0.9691, 0.6721, 0.7135], ["Zn", 0.4493, 0.9984, 0.6793], ["O", 0.5343, 0.223, 0.9568], ["N", 0.1332, 0.6269, 0.4077], ["Zn", 0.4931, 0.5251, 0.6758], ["O", 0.8253, 0.1679, 0.5518], ["O", 0.2781, 0.3993, 0.7217], ["O", 0.777, 0.2794, 0.9025], ["O", 0.9778, 0.7007, 0.48], ["Zn", 0.1326, 0.2983, 0.6387], ["O", 0.0794, 0.4668, 0.5653], ["O", 0.9894, 0.9568, 0.8974], ["O", 0.4601, 0.0186, 0.4276], ["O", 0.2779, 0.2065, 0.6291], ["Zn", 0.8223, 0.9146, 0.4444], ["Hf", 0.48, 0.4442, 0.8533], ["Zn", 0.2678, 0.0298, 0.6179], ["O", 0.9587, 0.479, 0.4244], ["Zn", 0.8308, 0.9967, 0.5783], ["Zn", 0.8229, 0.9762, 0.9139], ["O", 0.6429, 0.5882, 0.6975], ["O", 0.7235, 0.727, 0.5276], ["O", 0.7378, 0.0512, 0.9567], ["O", 0.5125, 0.2658, 0.8622], ["Zn", 0.5015, 0.7618, 0.647], ["N", 0.819, 0.5063, 0.7713], ["Zn", 0.238, 0.2602, 0.8501], ["N", 0.9736, 0.989, 0.8047], ["O", 0.2388, 0.4514, 0.8653], ["O", 0.453, 0.8535, 0.5022], ["Zn", 0.402, 0.1881, 0.4489]]}, "definitions": "The barrier for holes is the channel's valence edge less the insulator's, and that for electrons is the insulator's conduction edge less the channel's. By our own rule, the glass's valence edge passes over one filled level for every 20 anions, which in oxides usually puts it 0.2 to 0.7 eV under the highest, and with nitrogen can put it further. Its conduction edge passes over up to as many empty levels that are spread over fewer than ten atoms.", "notes_on_the_results": {"why_null": "Most of this design's stacks have no gap, so charge can cross their interfaces and pin the line-up. The mean barriers are left null, as are those of each stack with no gap."}, "run_times": ["r²SCAN and HSE06 on the channel's crystal in our DFT code (8 atoms): 26 s on 16 vCPUs (Intel Xeon).", "melt, quench and vibrations of the glass with PET-MAD, 6 runs (137 atoms): 4,224 to 4,928 s each on 4 vCPUs (AMD EPYC).", "r²SCAN relaxation of the glass in our DFT code, 6 runs (137 atoms): 368 to 1,154 s each on 16 vCPUs (AMD EPYC, Intel Xeon).", "levels of the glass in our DFT code, once with HSE06 and twice with dielectric-dependent PBE0, 6 runs (137 atoms): 830 to 1,463 s each on 16 vCPUs (AMD EPYC, Intel Xeon).", "melt and quench of the insulator on the channel with PET-MAD, 10 runs (260 atoms): 600 to 1,435 s each on 16 vCPUs (AMD EPYC, Intel Xeon).", "r²SCAN relaxation of the stack in our DFT code, 10 runs (260 atoms): 284 to 438 s each on 16 vCPUs (AMD EPYC, Intel Xeon)."]}